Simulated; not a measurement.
{"formula": "Ti2ZnGa3", "space_group": "Cmmm", "property": "surface energy and work function", "of": {"face": "(0 0 1)", "termination": "half a plane of ZnGa2, with Ti2Ga at 1.98 Å beneath it as cut"}, "method": {"name": "r²SCAN on a slab", "program": "dft", "known_error": "In our r²SCAN tests, work functions were 0.2 eV too low on average and up to 0.7 (37 faces of 16 crystals), and five elements' mean surface energies within 21% of measurement; compounds' are untested."}, "notes": ["The surface stress is rough: in our test on one face of a metal, it went from 0.8 to 1.9 N/m with the mesh and the thickness.", "The cut leaves half of one plane on each side, and a face that ends in a whole plane can have very different values.", "The cut breaks 26.2 Ti–Ga (2.75 to 2.85 Å), 17.4 Ga–Ga (2.66 to 2.88 Å), 8.7 Ti–Zn (2.75 Å) and 8.7 Zn–Ga (2.74 Å) bonds per nm², for the two new faces together.", "The slab is bare and stoichiometric. A learned potential (PET-OMat) chose its cut and starting positions, from which r²SCAN relaxed it. A reconstruction may have been missed, and no other thickness was tried."], "structure": {"cell": {"a": 3.792, "b": 12.101, "c": 3.967}, "sites": [["Ti", "4i", 0, 0.3421, 0], ["Zn", "2c", 0.5, 0, 0.5], ["Ga", "2a", 0, 0, 0], ["Ga", "4j", 0, 0.1731, 0.5]], "relaxed_in": "r²SCAN", "starting_structure": "a calculated one from the Alexandria database", "slab": {"atoms": 48, "thickness_A": 15.9, "surface_cell": {"a": 3.79, "b": 12.1, "gamma": 90.0}}}, "values": {"surface_energy_J_per_m2": 1.86, "work_function_eV": 4.33, "tensile_surface_stress_averaged_over_directions_N_per_m": 1.8, "outer_atoms_move_out_from_slab_middle_A": {"Zn": 0.06, "Ga": -0.16}}, "ground_state": {"method": "r²SCAN", "program": "dft", "energy_above_hull_meV_per_atom": 0, "magnetic_order": "none"}, "notes_on_the_results": {"notes": ["Another cut of this face gives 1.88 J/m², as the mean of its two sides."]}, "run_times": {"this_property": ["The learned potential PET-OMat, first guess at the structure, which DFT may not use (6 atoms): 12 s on 4 vCPUs (AMD EPYC).", "The learned potential PET-OMat, screening and relaxations of candidate slabs, 3 runs (at most 112 atoms): from 24 s (1 face) to 2.9 min (14 faces) on 16 vCPUs, summing to 3.9 min.", "r²SCAN relaxation in a fixed cell (30 atoms, 35 k-points, cell with vacuum, 5 steps): 4 s on one H100 GPU.", "r²SCAN relaxation in a fixed cell, 3 runs (cell with vacuum): from 15 s (18 atoms, 100 k-points, 4 steps) to 47 s (24 atoms, 60 k-points, 5 steps) on 16 vCPUs (AMD EPYC), summing to 1.7 min.", "r²SCAN single point, 3 runs: from 25 s (6 atoms, 2,310 k-points) to 2.1 min (30 atoms, 80 k-points, cell with vacuum) on 4 vCPUs, summing to 4.0 min.", "r²SCAN single point, 5 runs: from 15 s (6 atoms, 2,295 k-points) to 58 s (24 atoms, 135 k-points, cell with vacuum) on 16 vCPUs (AMD EPYC), summing to 2.6 min.", "Together these used 2.5 vCPU-hours and 4 s of an H100.", "These runs were for 4 cuts of its faces together."]}}